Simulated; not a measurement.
{"formula": "Ra2Te3", "space_group": "P-1", "property": "relaxed structure and formation energy", "method": {"name": "r²SCAN+rVV10", "program": "dft", "known_error": "On compounds with a large volume per atom in our tests, it missed measured formation enthalpies by 0.06 eV per atom and volumes by 1.7% on average."}, "notes": ["The values with spin–orbit coupling rest on a further run, with no atom moved. All the others leave it out.", "The hull is built from a list of measured and predicted phases of these elements, in the same method. Most of those were relaxed by a learned potential and then loosely by DFT, which in a few left the potential's cell as it was.", "A label such as Te1 counts that element's sites, in the structure's order.", "The crystal's structure is within 0.1 Å of space group C2/m.", "The formation energy is relative to bcc Ra and trigonal Te.", "Nearly all the compounds of Ra from which the hull is built are copies of like elements' compounds, so a missing competing phase is likelier than usual.", "Radium has no stable isotope, so this crystal is radioactive.", "Without spin–orbit coupling, a narrow gap in r²SCAN+rVV10 of a compound of Sb, Te, Hg or Tl can be too wide as well as too narrow."], "values": {"formation_energy_eV_per_atom": -1.551, "energy_above_hull_meV_per_atom": 65, "cohesive_energy_eV_per_atom": 3.72, "band_gap_eV": 1.2, "gap_is_direct": false, "least_direct_gap_eV": 1.28, "density_g_per_cm3": 6.25, "volume_Å3_per_atom": 44.36, "magnetic_order": "none", "formation_energy_with_spin_orbit_eV_per_atom": -1.546, "band_gap_with_spin_orbit_eV": 1.17, "least_direct_gap_with_spin_orbit_eV": 1.24, "dimensions_of_bonding": 3, "is_polar": false, "nearest_neighbours_Å": {"Te–Te": 3.08, "Ra–Te": 3.54}, "neighbours": {"Ra": "8 Te at 3.54 to 4.02 Å [distorted RaTe₈ cube]", "Te1": "2 Te at 3.08 Å (180° apart) and 6 Ra (2 at 3.60, 2 at 3.98 and 2 at 4.02 Å)", "Te2": "1 Te at 3.08 Å and 5 Ra at 3.54 to 3.75 Å"}, "lowest_mixture_of_other_formulas": [{"formula": "RaTe", "space_group": "Fm-3m", "share_of_atoms": 0.6, "formation_energy_eV_per_atom": -1.994, "structure_is_by_analogy": true}, {"formula": "RaTe3", "space_group": "P-42_1m", "share_of_atoms": 0.4, "formation_energy_eV_per_atom": -1.049, "structure_is_by_analogy": true}], "energy_above_that_mixture_meV_per_atom": 65}, "structure": {"cell": {"a": 5.666, "b": 5.701, "c": 7.312, "alpha": 81.29, "beta": 80.99, "gamma": 73.08}, "sites": [["Ra", "2i", 0.3169, 0.3142, 0.2289], ["Te", "1a", 0, 0, 0], ["Te", "2i", 0.2987, 0.2991, 0.7204]], "relaxed_in": "r²SCAN+rVV10", "before_relaxation": {"source": "a guess, made by putting other elements into another crystal's structure, with its cell estimated from like compounds, by learned potentials and a fit to DFT's volumes", "space_group": "P-1", "cell": {"a": 5.54, "b": 5.74, "c": 7.454, "alpha": 82.27, "beta": 81.53, "gamma": 74.22}, "sites": [["Ra", "2i", 0.3273, 0.3169, 0.2335], ["Te", "1a", 0, 0, 0], ["Te", "2i", 0.288, 0.2864, 0.712]]}}, "notes_on_the_results": {"notes": ["DFT reaches this structure both by itself and after a learned potential has taken the relaxation's first steps. No distortion of lower symmetry was looked for, except any that an order of spins or orbitals brings, so the crystal may be unstable against one.", "Through its 8 Te, Ra shares faces with 3 Ra, edges with 9 Ra, and corners with 5 Ra.", "No moments survive from a start with parallel spins.", "The band gap is indirect, from the zone-boundary point k = (0.5, 0, 0) to a point near k = (0.18, 0.12, −0.17). The least direct gap lies at the zone-boundary point k = (0.5, 0, 0). Here k is in the reciprocal axes of the conventional cell."]}, "run_times": {"relaxation_and_ground_state": ["The learned potential PET-MAD, first guess at the structure, which DFT may not use (5 atoms): 10 s on 4 vCPUs (Intel Xeon).", "r²SCAN+rVV10 single point, 3 runs (5 atoms): from 38 s (32 k-points) to 72 s (48 k-points, spin-polarised) on 4 vCPUs (Intel Xeon), summing to 2.9 min.", "r²SCAN+rVV10 relaxation, 2 runs (5 atoms): 3.4 min (210 k-points, 11 steps) and 4.0 min (48 k-points, 22 steps) on 16 vCPUs (Intel Xeon).", "r²SCAN+rVV10 relaxation (5 atoms, 32 k-points, 5 steps): 2.1 min on 4 vCPUs (Intel Xeon).", "r²SCAN+rVV10 single point with band energies (5 atoms, 48 k-points, bands at 185 k-points): 23 s on 16 vCPUs (Intel Xeon).", "r²SCAN+rVV10 single point with band energies, 2 runs (5 atoms, 48 k-points): 30 s (bands at 30 k-points) and 40 s (bands at 75 k-points) on 4 vCPUs (Intel Xeon).", "r²SCAN+rVV10+SOC single point with band energies (5 atoms, 32 k-points, bands at 13 k-points): 15 s on 16 vCPUs (AMD EPYC).", "Together these used 2.6 vCPU-hours."]}}